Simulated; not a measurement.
{"formula": "SrAuVTe3", "space_group": "P2_1/m", "property": "electric field gradients and quadrupole couplings", "method": {"name": "r²SCAN+rVV10", "program": "dft", "known_error": "These runs use the DFT code's usual PAW data, as the ground state did."}, "notes": ["The gradients are for atoms at rest. Vzz is the tensor's principal value of largest size. A coupling is the size of eQVzz/h, for the isotope's tabulated quadrupole moment Q (Stone, IAEA, INDC(NDS)-0833, 2021). A site's number counts its element's sites in the structure's order.", "Spin–orbit coupling is left out, which can move the gradients at and beside Au and Te. In our tests it moved some heavy elements' by next to nothing, and Bi's in Bi₂Se₃ by over half.", "The gradients are those of the magnetic state, whose order, uneven filling of the orbitals or slight distortion can give a site a gradient or an asymmetry that the structure's symmetry forbids. Where it makes a site's atoms differ, the largest is given. An NQR line leaves out the hyperfine field of that order, which would split it.", "The remaining notes are on the crystal's structure and ground state.", "r²SCAN+rVV10 can give a metal moments that are too large, or that the real one lacks, and can choose the wrong order."], "caution": "Some of these results are doubtful; see the notes after them.", "values": {"sites": {"Sr": {"Vzz_1e21_V_per_m2": 2.68, "asymmetry": 0.67, "isotope": "87Sr", "quadrupole_coupling_size_MHz": 19.8, "highest_NQR_line_MHz": 3.18}, "Au": {"Vzz_1e21_V_per_m2": 8.94, "asymmetry": 0.62, "Vzz_axis": "towards a neighbouring Te", "isotope": "197Au", "quadrupole_coupling_size_MHz": 118, "highest_NQR_line_MHz": 62.8}, "V": {"Vzz_1e21_V_per_m2": 1.63, "asymmetry": 0.29, "isotope": "51V", "quadrupole_coupling_size_MHz": 2.05, "highest_NQR_line_MHz": 0.434}, "Te1": {"Vzz_1e21_V_per_m2": 21.0, "asymmetry": 0.32}, "Te2": {"Vzz_1e21_V_per_m2": -6.48, "asymmetry": 0.07}, "Te3": {"Vzz_1e21_V_per_m2": -30.6, "asymmetry": 0.88}}}, "structure": {"cell": {"a": 8.118, "b": 4.221, "c": 9.792, "beta": 103.41}, "sites": [["Sr", "2e", 0.202, 0.25, 0.2654], ["Au", "2e", 0.083, 0.25, 0.5882], ["V", "2e", 0.6724, 0.25, 0.1644], ["Te", "2e", 0.1074, 0.25, 0.8714], ["Te", "2e", 0.5633, 0.25, 0.8663], ["Te", "2e", 0.7073, 0.25, 0.4538]], "relaxed_in": "r²SCAN+rVV10", "starting_structure": "a calculated one from the Open Quantum Materials Database"}, "ground_state": {"method": "r²SCAN+rVV10", "program": "dft", "energy_above_hull_meV_per_atom": 119, "magnetic_order": "ferromagnetic"}, "notes_on_the_results": {"notes": ["By Löwdin's projections in the DFT code, Au's d orbitals hold 9.74 electrons, and dxy + dx²−y² − (dxz + dyz)/2 − dz² is +0.01, with z along the axis of Vzz. These counts move charge from anions to cations, so they compare only between sites with like neighbours, and to about 0.03 electron. A positive imbalance makes Vzz more positive, but uneven p orbitals, which aren't counted, often outweigh it.", "The gradient at Au is less sure than the known error says. Those of linear gold(I) were 11 to 38% too small, and those of square-planar gold(III) up to 1.9 mm/s off, most of all where the measured one is near zero.", "At Sr, V, Te1, Te2 and Te3, a coarser mesh of k-points may change the gradient by up to a quarter, or by 0.04 × 10²¹ V/m² where it is small.", "Where the asymmetry is near 1, Vzz's sign and axis say little."]}, "run_times": {"this_property": ["r²SCAN+rVV10 single point with electric field gradients (12 atoms, 576 k-points, spin-polarised): 13 min on 16 vCPUs (Intel Xeon).", "r²SCAN+rVV10 single point with electric field gradients on a coarser k-mesh as a check (12 atoms, 280 k-points, spin-polarised): 77 s on 16 vCPUs (Intel Xeon).", "r²SCAN+rVV10 single point (12 atoms, 280 k-points, spin-polarised): 88 s on 16 vCPUs (AMD EPYC).", "Together these used 4.2 vCPU-hours."]}}